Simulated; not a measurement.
{"formula": "RaLa2F8", "space_group": "C2/m", "property": "refractive index and optical absorption", "method": {"name": "r²SCAN by independent particles, moved to HSE06's gap, without excitons, local fields, phonons or spin–orbit coupling", "program": "dft", "known_error": "In our tests on 54 crystals with direct gaps over 1.2 eV, it missed the refractive index measured below the gap by 3% on average, while Abbe numbers were about a quarter too high, and absorption near the edge was often only half the measured."}, "notes": ["r²SCAN misplaces the f levels of La, so the transitions from or to them are unreliable.", "The onsets rest on HSE06's gap, which is too narrow in such halides, and leave out excitons, which lower a real edge and so take back part of that error. In our tests on five, that gap lay from 1.5 eV under the measured edge of absorption to 0.3 above it.", "Coordinates of k are in the reciprocal axes of the conventional cell.", "The remaining notes are on the crystal's structure and ground state.", "Nearly all the compounds of Ra from which the hull is built are copies of like elements' compounds, so a missing competing phase is likelier than usual.", "The gap of a halide in r²SCAN is typically 25 to 35% too narrow, by our tests."], "values": {"refractive_index_at_long_wavelengths": 1.56, "electronic_permittivity": 2.44, "refractive_index_at_589_nm": 1.57, "refractive_index_at_589_nm_by_polarisation": {"at 30° from c": 1.56, "at 19° from a": 1.57, "along b": 1.58}, "birefringence_at_long_wavelengths": 0.021, "birefringence_at_589_nm": 0.022, "abbe_number": 92, "onset_of_direct_absorption_at_1_per_μm_eV": 9.08, "onset_above_band_gap_eV": 0.05, "onset_of_direct_absorption_at_10_per_μm_eV": 9.29, "direct_absorption_at_589_nm_per_μm": 0, "efficiency_of_an_ideal_solar_cell_0.5_μm_thick_by_direct_absorption_percent": 0.0}, "structure": {"cell": {"a": 7.394, "b": 11.145, "c": 4.479, "beta": 100.75}, "sites": [["Ra", "2a", 0, 0, 0], ["La", "4h", 0, 0.3238, 0.5], ["F", "4g", 0, 0.2504, 0], ["F", "4i", 0.3831, 0, 0.2129], ["F", "8j", 0.1856, 0.1379, 0.5626]], "relaxed_in": "r²SCAN", "starting_structure": "a guess, made by putting other elements into another crystal's structure, with its cell estimated from like compounds, by learned potentials and a fit to DFT's volumes"}, "ground_state": {"method": "r²SCAN", "program": "dft", "energy_above_hull_meV_per_atom": 13, "magnetic_order": "none"}, "notes_on_the_results": {"notes": ["Every transition is moved up by 1.64 eV, which makes the least direct gap 9.03 eV, as in HSE06. That is also its band gap.", "The transition across r²SCAN's least direct gap, at a point near k = (0, 0.57, 0), is forbidden or nearly so: its Kane energy 2|p|²/m is under 0.01 eV. The first transition at that point whose mean Kane energy is 1 eV or more lies 1.74 eV higher.", "Some polarisation reaches 1 per μm at 9.06 eV, and at 9.17 eV all of them do, a spread of 0.11 eV. The first polarisation lies nearly perpendicular to the bc plane and the last perpendicular to the ab plane, 83° apart.", "Up to 16 eV, the mean ε₂, smoothed by 0.1 eV, has peaks of 1.3 at 9.6 eV and 4.4 at 12.5 eV."]}, "run_times": {"this_property": ["HSE06 single point with band energies (11 atoms, 30 k-points, bands at 5 k-points): 9 s on 16 vCPUs (AMD EPYC).", "r²SCAN single point with independent-particle optics, 2 runs (11 atoms, 96 k-points): 16 s (1 k-point for the optics, 57 empty bands) and 5.5 min (72 empty bands, k·p interpolation between the k-points) on 4 vCPUs (AMD EPYC).", "Together these used 26 vCPU-minutes."]}}